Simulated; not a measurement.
{"formula": "Sr2AuGa3", "space_group": "Pmm2", "property": "relaxed structure and formation energy", "method": {"name": "r²SCAN", "program": "dft", "known_error": "On alloys and other crystals with few anions or none in our tests, it missed measured formation enthalpies by 0.05 eV per atom and volumes by 1.5% on average. Its competing phases and elements may have used any of our builds. Put on one zero, their energies agreed within 0.13 meV per atom in nine of ten, but about one magnetic run in fifty ended in another state."}, "notes": ["A learned potential took the relaxation's first steps, and DFT finished it. No distortion of lower symmetry was looked for, except any that an order of spins or orbitals brings, so the crystal may be unstable against one.", "The values with spin–orbit coupling rest on a further run, with no atom moved and the spins started along c. All the others leave it out.", "The hull is built from a list of measured and predicted phases of these elements, in the same method. Most of those were relaxed by a learned potential and then loosely by DFT, which in a few left the potential's cell as it was.", "In our tests the cohesive energies of 22 transition metals missed by 0.4 eV per atom on average, and a compound carries its elements' errors in proportion.", "The states at the Fermi level are averaged over about 0.1 eV.", "A label such as Sr1 counts that element's sites, in the structure's order.", "The formation energy is relative to fcc Sr (ferromagnetic in r²SCAN, unlike the real metal; the moments lower that metal by about 8 meV per Sr atom), fcc Au and α-Ga.", "Our list of phases has no other structure of this formula, so none was compared."], "caution": "Some of these results are doubtful; see the notes after them.", "structure": {"cell": {"a": 4.528, "b": 4.369, "c": 7.765}, "sites": [["Sr", "1a", 0, 0, 0], ["Sr", "1b", 0, 0.5, 0.4965], ["Au", "1c", 0.5, 0, 0.3359], ["Ga", "1c", 0.5, 0, 0.6709], ["Ga", "1d", 0.5, 0.5, 0.1585], ["Ga", "1d", 0.5, 0.5, 0.8306]], "relaxed_in": "r²SCAN", "before_relaxation": {"source": "a calculated one from the Alexandria database", "space_group": "Pmm2", "cell": {"a": 4.318, "b": 4.498, "c": 7.976}, "sites": [["Sr", "1a", 0, 0, 0], ["Sr", "1b", 0, 0.5, 0.492], ["Au", "1c", 0.5, 0, 0.332], ["Ga", "1c", 0.5, 0, 0.6654], ["Ga", "1d", 0.5, 0.5, 0.1589], ["Ga", "1d", 0.5, 0.5, 0.8296]]}}, "values": {"formation_energy_eV_per_atom": -0.646, "energy_above_hull_meV_per_atom": 18, "cohesive_energy_eV_per_atom": 3.23, "band_gap_eV": 0.0, "states_at_fermi_level_per_eV_per_atom": 0.29, "unenhanced_sommerfeld_coefficient_mJ_per_K2_per_mol_of_atoms": 0.68, "density_g_per_cm3": 6.28, "volume_Å3_per_atom": 25.6, "magnetic_order": "antiferromagnetic", "kind_of_order_is_decided_in_this_method": true, "net_moment_μB_per_formula_unit": 0.0, "formation_energy_with_spin_orbit_eV_per_atom": -0.654, "band_gap_with_spin_orbit_eV": 0.0, "states_at_fermi_level_with_spin_orbit_per_eV_per_atom": 0.29, "dimensions_of_bonding": 3, "is_polar": true, "nearest_neighbours_Å": {"Ga–Ga": 2.51, "Au–Ga": 2.58, "Sr–Au": 3.38, "Sr–Ga": 3.38}, "neighbours": {"Sr1": "10 Ga (4 at 3.38 and 6 at 3.41 Å) and 2 Au at 3.45 Å", "Sr2": "4 Au at 3.38 Å and 8 Ga (4 at 3.43, 2 at 3.44 and 2 at 3.47 Å)", "Au": "3 Ga (2 at 2.58 and 1 at 2.60 Å) and 6 Sr (4 at 3.38 and 2 at 3.45 Å)", "Ga1": "2 Ga at 2.51 Å, 1 Au at 2.60 Å and 6 Sr (2 at 3.41 and 4 at 3.43 Å)", "Ga2": "1 Ga at 2.55 Å, 2 Au at 2.58 Å and 6 Sr (4 at 3.38 and 2 at 3.47 Å)", "Ga3": "3 Ga (2 at 2.51 and 1 at 2.55 Å) and 6 Sr (4 at 3.41 and 2 at 3.44 Å)"}, "lowest_mixture_of_other_formulas": [{"formula": "SrGa2", "space_group": "P6/mmm", "share_of_atoms": 0.5, "formation_energy_eV_per_atom": -0.602, "structure_is_from": "the Materials Project"}, {"formula": "SrAuGa", "space_group": "Imm2", "share_of_atoms": 0.5, "formation_energy_eV_per_atom": -0.726, "structure_is_from": "OQMD"}], "energy_above_that_mixture_meV_per_atom": 18}, "notes_on_the_results": {"notes": ["The relaxed crystal is itself among the listed phases, one from Alexandria.", "Only some starts reach its moments, and DFT often gives such a metal moments that the real one lacks, so this one's may not be real.", "Its electrons could fill whole bands, but these overlap the next by at least 1.22 eV."]}, "run_times": {"relaxation_and_ground_state": ["The learned potential PET-MAD, first guess at the structure, which DFT may not use (6 atoms): 18 s on 4 vCPUs (AMD EPYC).", "r²SCAN single point, 12 runs: from 10 s (6 atoms, 192 k-points, light settings) to 69 s (12 atoms, 96 k-points, spin-polarised, light settings) on 4 vCPUs, summing to 6.4 min.", "r²SCAN single point (12 atoms, 288 k-points, spin-polarised): 23 s on 16 vCPUs (AMD EPYC).", "r²SCAN relaxation (6 atoms, 240 k-points, 5 steps): 40 s on 4 vCPUs (Intel Xeon).", "r²SCAN relaxation, 4 runs: from 18 s (6 atoms, 576 k-points, 6 steps) to 37 s (12 atoms, 288 k-points, spin-polarised, 4 steps) on 16 vCPUs (AMD EPYC), summing to 98 s.", "r²SCAN single point with band energies (12 atoms, 288 k-points, bands at 136 k-points, spin-polarised): 64 s on 16 vCPUs (AMD EPYC).", "r²SCAN single point with density of states (12 atoms, 64 k-points, 512-point k-mesh for the density of states, spin-polarised): 30 s on 16 vCPUs (AMD EPYC).", "r²SCAN+SOC single point with density of states (12 atoms, 64 k-points, 512-point k-mesh for the density of states): 58 s on 16 vCPUs (AMD EPYC).", "Together these used 1.7 vCPU-hours."]}}